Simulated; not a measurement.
{"formula": "RhIr2Al3", "space_group": "P4/mmm", "property": "relaxed structure and formation energy", "method": {"name": "r²SCAN", "program": "our DFT code", "known_error": "On alloys and other crystals with few anions or none in our tests, it missed measured formation enthalpies by 0.05 eV per atom and volumes by 1.5% on average. Its competing phases and elements may have used any of our builds. Put on one zero, their energies agreed within 0.13 meV per atom in nine of ten, but about one magnetic run in fifty ended in another state."}, "notes": ["A learned potential took the relaxation's first steps, and DFT finished it. No distortion of lower symmetry was looked for, except any that an order of spins or orbitals brings, so the crystal may be unstable against one.", "The values with spin–orbit coupling rest on a further run, with no atom moved. All the others leave it out. In our tests on six compounds, our DFT code and VASP differed by 0.01 eV per atom on average in the coupling's effect on the formation energy.", "The hull is built from a list of measured and predicted phases of these elements, in the same method. Most of those were relaxed by a learned potential and then loosely by DFT, which in a few left the potential's cell as it was.", "In our tests the cohesive energies of 22 transition metals missed by 0.4 eV per atom on average, and a compound carries its elements' errors in proportion.", "The states at the Fermi level are averaged over about 0.1 eV.", "A label such as Al1 counts that element's sites, in the structure's order.", "The formation energy is relative to fcc Rh, fcc Ir and fcc Al.", "Our list of phases has no other structure of this formula, so none was compared."], "structure": {"cell": {"a": 2.987, "c": 8.966}, "sites": [["Rh", "1a", 0, 0, 0], ["Ir", "2g", 0, 0, 0.3325], ["Al", "1d", 0.5, 0.5, 0.5], ["Al", "2h", 0.5, 0.5, 0.1639]], "relaxed_in": "r²SCAN", "before_relaxation": {"source": "a calculated one from the Alexandria database", "space_group": "P4/mmm", "cell": {"a": 3.006, "c": 9.074}, "sites": [["Rh", "1a", 0, 0, 0], ["Ir", "2g", 0, 0, 0.3326], ["Al", "1d", 0.5, 0.5, 0.5], ["Al", "2h", 0.5, 0.5, 0.1639]]}}, "values": {"formation_energy_eV_per_atom": -1.083, "energy_above_hull_meV_per_atom": 1, "cohesive_energy_eV_per_atom": 6.16, "band_gap_eV": 0.0, "states_at_fermi_level_per_eV_per_atom": 0.21, "unenhanced_sommerfeld_coefficient_mJ_per_K2_per_mol_of_atoms": 0.49, "density_g_per_cm3": 11.79, "volume_Å3_per_atom": 13.33, "magnetic_order": "none", "formation_energy_with_spin_orbit_eV_per_atom": -1.063, "band_gap_with_spin_orbit_eV": 0.0, "states_at_fermi_level_with_spin_orbit_per_eV_per_atom": 0.21, "dimensions_of_bonding": 3, "is_polar": false, "nearest_neighbours_Å": {"Rh–Al": 2.57, "Ir–Al": 2.59}, "neighbours": {"Rh": "8 Al at 2.57 Å, 2 Ir at 2.98 Å and 4 Rh at 2.99 Å", "Ir": "8 Al (4 at 2.59 and 4 at 2.60 Å), 1 Rh at 2.98 Å and 5 Ir (4 at 2.99 and 1 at 3.00 Å)", "Al1": "8 Ir at 2.59 Å and 6 Al (4 at 2.99 and 2 at 3.01 Å)", "Al2": "4 Rh at 2.57 Å, 4 Ir at 2.60 Å and 6 Al (1 at 2.94, 4 at 2.99 and 1 at 3.01 Å)"}, "lowest_mixture_of_other_formulas": [{"formula": "RhIr5Al6", "space_group": "Cmmm", "share_of_atoms": 0.5, "formation_energy_eV_per_atom": -1.061, "structure_is_from": "Alexandria"}, {"formula": "RhIrAl2", "space_group": "Fm-3m", "share_of_atoms": 0.5, "formation_energy_eV_per_atom": -1.107, "structure_is_from": "the Materials Project"}], "energy_above_that_mixture_meV_per_atom": 1}, "notes_on_the_results": {"notes": ["The relaxed crystal is itself among the listed phases, one from Alexandria.", "No lower state came from starting with parallel spins.", "Its electrons could fill whole bands, but these overlap the next by at least 1.35 eV."]}, "run_times": {"relaxation_and_ground_state": ["The learned potential PET-MAD, first guess at the structure, which DFT may not use (6 atoms): 14 s on 4 vCPUs (AMD EPYC).", "Our DFT code, r²SCAN single point, 5 runs (6 atoms): from 7 s (128 k-points, spin-polarised) to 11 s (392 k-points, spin-polarised, light settings) on 4 vCPUs (AMD EPYC), summing to 42 s.", "Our DFT code, r²SCAN relaxation (6 atoms, 486 k-points, 5 steps): 11 s on 4 vCPUs (AMD EPYC).", "Our DFT code, r²SCAN relaxation (6 atoms, 1,152 k-points, 4 steps): 9 s on 16 vCPUs (AMD EPYC).", "Our DFT code, r²SCAN single point with band energies (6 atoms, 486 k-points, bands at 247 k-points): 11 s on 4 vCPUs (AMD EPYC).", "Our DFT code, r²SCAN single point with density of states (6 atoms, 288 k-points, 2,304-point k-mesh for the density of states): 11 s on 4 vCPUs (AMD EPYC).", "Our DFT code, r²SCAN+SOC single point with density of states (6 atoms, 288 k-points, 2,304-point k-mesh for the density of states): 13 s on 16 vCPUs (AMD EPYC).", "Together these used 12 vCPU-minutes."]}}